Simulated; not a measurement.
{"formula": "YPtSb", "space_group": "F-43m", "property": "band gap under pressure", "method": {"name": "r²SCAN, from cells of slightly less and more volume with the shape and atoms relaxed, at 0 K", "program": "dft", "known_error": "In our tests of r²SCAN on nine mostly stiff crystals without moments, the gap's dE/d ln V was on average 1.0 eV from the measured one and its dE/dP 7 meV per GPa, though a soft crystal's error per GPa can be many times that."}, "notes": ["The remaining notes are on the crystal's structure and ground state.", "The ground state's two gaps alone don't show whether spin–orbit coupling has inverted the bands.", "With spin–orbit coupling a gap in r²SCAN is usually too narrow, unless the bands are inverted, so it needn't be nearer the real one than the gap without."], "caution": "Some of these results are doubtful; see the notes after them.", "values": {"gap_slope_with_pressure_meV_per_GPa": 73.2, "gap_slope_with_log_volume_eV": -7.87, "least_direct_gap_slope_with_log_volume_eV": -7.87, "hydrostatic_bulk_modulus_GPa": 108}, "structure": {"cell": {"a": 6.585}, "sites": [["Y", "4a", 0, 0, 0], ["Pt", "4c", 0.25, 0.25, 0.25], ["Sb", "4b", 0.5, 0.5, 0.5]], "relaxed_in": "r²SCAN", "starting_structure": "a measured one from the Crystallography Open Database"}, "ground_state": {"method": "r²SCAN", "program": "dft", "energy_above_hull_meV_per_atom": 0, "band_gap_eV": 0.46, "band_gap_with_spin_orbit_eV": 0.25, "magnetic_order": "none"}, "notes_on_the_results": {"notes": ["With 2% less and more volume (steps of 0.02 in ln V), and the shape and atoms relaxed, the pressure changes by +2.25 and −2.05 GPa, which is a bulk modulus of 108 GPa.", "The r²SCAN gap changes by +160 meV when squeezed and by −154 meV when stretched, so dE/d ln V is −7.87 eV and dE/dP is 73.2 meV per GPa.", "The gap stays direct, so the least direct gap has nearly the same slope.", "Spin–orbit coupling may invert the bands, and these values, which leave it out, could then be far off.", "The remaining notes are on the crystal's structure and ground state.", "Without spin–orbit coupling, a narrow gap in r²SCAN of a compound of Sb, Te, Hg or Tl can be too wide as well as too narrow."]}, "run_times": {"this_property": ["r²SCAN relaxation in a fixed cell, 3 runs (3 atoms, 8×8×8 k-mesh, 1 step): 3 s each on 4 vCPUs (AMD EPYC), summing to 9 s.", "r²SCAN single point with band energies, 3 runs (3 atoms, 7×7×7 k-mesh): from 2 s (bands at 32 k-points) to 4 s (bands at 20 k-points) on 4 vCPUs, summing to 8 s.", "Together these used 68 vCPU-seconds."]}}